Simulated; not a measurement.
{"formula": "CrFeGaC", "space_group": "P-3m1", "property": "orbital make-up of the electronic states", "method": {"name": "r²SCAN, with Löwdin's projections of the states", "program": "our DFT code", "known_error": "In our tests on 61 crystals, our DFT code and VASP agreed within 0.05 eV on a centre and 1 point on a share nine times in ten, but another choice of orbitals often changes a share by 10 to 60% of itself, and typically moves a centre by 0.1 eV, or by 0.3 for an early metal's d and 0.7 for a metal's p."}, "notes": ["Our DFT code projects the states on free atoms' orbitals, made orthogonal by Löwdin's method, and our own script averages over energy, so counts and shares are approximate.", "A shell's centre is the mean energy of the middle 80% of its filled states, over all its element's atoms, and its marks are the means around their 10% and 90% points. Its count includes its share of the bonds, so a formally empty shell has one too.", "Energies are from the Fermi level, and states are counted down to −12 eV, or −17 for Cr 3d, Ga 4s, Ga 4p and C 2p. A shell may have gaps between its marks, so its centre is a mean and needn't be a level. Weight in a distant band can pull a mark far out, and the centre too.", "Densities of states are of both spins, and are converged to about 5%, except beside narrow peaks and in dips. Those at the Fermi level are averaged over about 0.1 eV, so beside a steep edge they take in its tail.", "The rest of the states lies in shells that aren't named, such as most elements' outer s, or in no orbital, as between the atoms. Most metals' empty p shells aren't projected on, so their neighbours' counts and shares take in part of that weight.", "The remaining notes are on the crystal's structure and ground state.", "r²SCAN puts the magnetic metals Cr, Fe and Co too low in energy beside many of their compounds, so one that has been made can seem unstable, most of all where that element is among its competing phases.", "r²SCAN can give a metal moments that are too large, or that the real one lacks, and can choose the wrong order."], "caution": "The crystal's structure or ground state is in some doubt; see the notes after the results.", "structure": {"cell": {"a": 2.916, "c": 12.338}, "sites": [["Cr", "2d", "1/3", "2/3", 0.0857], ["Fe", "2d", "1/3", "2/3", 0.4206], ["Ga", "2d", "1/3", "2/3", 0.7412], ["C", "1a", 0, 0, 0], ["C", "1b", 0, 0, 0.5]], "relaxed_in": "r²SCAN", "starting_structure": "a calculated one from the Open Quantum Materials Database"}, "values": {"filled_shells": {"Cr 3d": {"electrons_per_atom": 5.0, "centre_eV": -2.59, "lower_mark_eV": -6.3, "upper_mark_eV": -0.4}, "Fe 3d": {"electrons_per_atom": 6.7, "centre_eV": -2.62, "lower_mark_eV": -5.6, "upper_mark_eV": -0.6}, "Ga 4s": {"electrons_per_atom": 1.2, "centre_eV": -6.59, "lower_mark_eV": -9.8, "upper_mark_eV": -2.8}, "Ga 4p": {"electrons_per_atom": 2.3, "centre_eV": -3.71, "lower_mark_eV": -8.5, "upper_mark_eV": -0.9}, "C 2p": {"electrons_per_atom": 3.3, "centre_eV": -5.13, "lower_mark_eV": -7.0, "upper_mark_eV": -2.7}}, "states_at_the_fermi_level_per_eV_per_atom": 0.14, "mean_states_per_eV_per_atom_in_ranges_from_the_fermi_level": {"−1.5 to 0 eV": 0.65, "−0.3 to 0 eV": 0.6, "0 to 0.3 eV": 0.19, "0 to 1.5 eV": 0.56}, "shares_at_the_fermi_level_percent": {"Fe 3d": 50, "Cr 3d": 28, "Ga 4p": 12, "C 2p": 4, "Ga 4s": 2, "the rest": 3}, "states_at_the_fermi_level_per_eV_per_atom_of_its_element": {"Cr 3d": 0.16, "Fe 3d": 0.29, "Ga 4s": 0.013, "Ga 4p": 0.072, "C 2p": 0.023}}, "ground_state": {"method": "r²SCAN", "program": "our DFT code", "energy_above_hull_meV_per_atom": 117, "magnetic_order": "antiferromagnetic"}, "notes_on_the_results": {"notes": ["Within 1.5 eV of the Fermi level the density of states, per eV and atom and averaged over about 0.1 eV, is highest (0.99) at −0.30 eV. Within 1.5 eV of the Fermi level it is lowest (0.14) at the Fermi level.", "The remaining notes are on the crystal's structure and ground state.", "Against the structure on which the magnetic orders were first compared, the lowest one's relaxation strains the crystal by up to 1.2% and shifts atoms by up to 0.05 Å."]}, "run_times": {"this_property": ["Our DFT code, r²SCAN single point with density of states, 2 runs (16 atoms, 2,028-point k-mesh for the density of states, spin-polarised): 34 s (588 k-points) and 72 s (1,323 k-points) on 16 vCPUs (AMD EPYC)."]}}